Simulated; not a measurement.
{"formula": "LiTaO3", "space_group": "R3c", "property": "relaxed structure and ground state", "method": {"name": "rev-vdW-DF2", "program": "VASP 6.6.1", "in_general": "The crystal is relaxed with density functional theory in VASP, a plane-wave PAW code, using rev-vdW-DF2, a nonlocal van der Waals functional, with spin. DFT starts from a learned potential's guess (PET-MAD or PET-OMat) where that lies near the starting structure, and from the starting structure too where the guess goes far. A few collinear magnetic orders are tried wherever a moment survives, and the relaxation keeps the starting symmetry unless such an order lowers it. All this is at 0 K, for perfectly ordered crystals, without zero-point energy, spin–orbit coupling or a Hubbard U. VASP gives the energies, forces and stresses, and our own optimiser moves the atoms and the cell, with the stress corrected for the finite cutoff."}, "structure": {"cell": {"a": 5.154, "c": 13.848}, "sites": [["Li", "6a", 0, 0, 0], ["Ta", "6a", 0, 0, 0.2176], ["O", "18b", 0.0458, 0.3436, 0.2872]], "relaxed_in": "rev-vdW-DF2", "starting_structure": "a measured one from the Crystallography Open Database", "before_relaxation": {"space_group": "R3c", "cell": {"a": 5.154, "c": 13.783}, "sites": [["Li", "6a", 0, 0, 0], ["Ta", "6a", 0, 0, 0.2201], ["O", "18b", 0.0495, 0.3434, 0.289]]}}, "values": {"volume_Å3_per_atom": 10.62, "density_g_per_cm3": 7.38, "formation_energy_eV_per_atom": -2.863, "band_gap_eV": 3.78, "least_direct_gap_eV": 3.81, "magnetic_order": "none"}, "measured": ["Measured at 293 K: a = 5.154 Å and c = 13.783 Å (Hsu et al., Acta Crystallographica B, 1997; COD 2101846). The relaxed volume is 0.5% larger. In the measured cell, the relaxed fractional coordinates put every atom within 0.03 Å of its measured place."], "notes_on_the_results": {"notes": ["Relaxed LiTaO₃: space group R3c, 10 atoms in the primitive cell, 10.62 Å³ per atom, 7.38 g/cm³", "Neighbours: Li has 6 O (3 at 2.03 and 3 at 2.30 Å) [LiO₆ octahedron, uneven bonds, angles 73 to 111°]. Ta has 6 O (3 at 1.92 and 3 at 2.08 Å) [TaO₆ octahedron, angles 83 to 97°]. O has 2 Ta at 1.92 and 2.08 Å and 2 Li at 2.03 and 2.30 Å. The shortest Li–Ta distance is 3.01 Å, Li–Li 3.77 Å and Ta–Ta 3.77 Å.", "Formation energy: −2.863 eV per atom, from bcc Li (space group Im-3m), bcc Ta (space group Im-3m) and O₂ molecules.", "Magnetism: no moments survive from a start with parallel spins.", "Band gap (rev-vdW-DF2): 3.78 eV, indirect, from a point near k = (0, 0.04, 0.48) to Γ. At their nearest, the two edges' k-points lie 0.22 Å⁻¹ apart. The least direct gap is 3.81 eV, at Γ. Here k is in the reciprocal axes of the conventional cell."]}, "run_times": {"this_calculation": ["VASP, rev-vdW-DF2 single point, 2 runs (10 atoms): 40 s (4×4×4 k-mesh, spin-polarised, light settings) and 3.2 min (6×6×6 k-mesh) on 16 vCPUs.", "The learned potential PET-OMat, finite-difference Hessian to precondition DFT's relaxation (10 atoms): 9 s on 4 vCPUs (AMD EPYC).", "VASP, rev-vdW-DF2 relaxation (10 atoms, 4×4×4 k-mesh, 3 steps): 59 s on 16 vCPUs (AMD EPYC).", "VASP, rev-vdW-DF2 single point with band energies, 3 runs (10 atoms, 108 k-points): from 40 s (bands at 15 k-points) to 83 s (bands at 92 k-points) on 16 vCPUs, summing to 2.8 min.", "Together these used 2.0 vCPU-hours."]}}